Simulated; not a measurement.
{"material": "amorphous Hf₀.₉Zr₀.₁O₁.₇₁N₀.₁₉ on Si", "family": "amorphous insulators on silicon, germanium and other cubic channels", "design": {"channel": "Si", "host": "Hf", "guest": "Zr", "share": 0.1, "nitrogen": 0.1}, "what": "one cell of amorphous Hf₀.₉Zr₀.₁O₁.₇₁N₀.₁₉", "formula": "Hf31Zr3N6O59", "method": "Quenched from the melt with the learned potential PET-MAD, which also gave the vibrations, and relaxed with its cell in r²SCAN (our DFT code). The gap with vibrations is from one snapshot, so its difference from the gap at rest is noisy. A gap is at Γ. It passes over one filled level for every 20 anions, and up to as many empty ones that are spread over fewer than ten atoms. The optical permittivity is from r²SCAN in VASP.", "check_against_measurements": {"summary": "This method failed its check, against internal photoemission from one group on 12 channels and photoemission from seven groups on silicon. Between channels, a change in the insulator's conduction edge over the channel's valence edge was 0.68 eV off (root mean square), where 0.5 was allowed and predicting no change gives 0.70. A change of insulator was 0.69 eV off for electrons, against 0.64, and 0.87 for holes, against 0.92. Without silica, both were about twice as far off as predicting no change. Against internal photoemission, the conduction edges of insulators other than silica lay 0.5 eV too low on silicon, on average, and 0.5 eV too high on germanium. Barriers for holes were 0.7 eV too high on average, and Al₂O₃'s and HfO₂'s on silicon 0.9 to 2.3 eV too high. Nine of the alloy channels weren't compared, SiGe among them. The channel's gap, which the barrier for electrons subtracts, is unchecked, as are the density, the permittivity and the bonds.", "properties": {}}, "caveats": ["By our own rule, a cell is partly crystallised if its cations' strongest Bragg peak is over half a perfect crystal's. Glassy ones have 0.15 to 0.4 of it, and some lie between.", "The hybrid's gaps of these glasses can miss those of real films by about 2 eV either way. Silica's is 9.9 eV against a measured 8.9 (Afanas'ev and Stesmans, 2000)."], "quench_ps": 14.4, "partly_crystallised": false, "density_g_cm3": 8.781, "optical_permittivity_zz": 4.394, "gap_ev": {"r2scan": 4.066, "hse06": 5.032, "dielectric_dependent_pbe0": 5.593, "dielectric_dependent_pbe0_with_vibrations": 5.367}, "cations": {"Hf": {"anions_around": 6.258, "median_bond_angstrom": 2.11}, "Zr": {"anions_around": 6.667, "median_bond_angstrom": 2.18}}, "largest_force_left_ev_angstrom": 0.06, "structure_from_learned_potential": {"lattice_angstrom": [[10.9, 0.0, 0.0], [0.0, 10.9, 0.0], [0.0, 0.0, 10.9]], "sites_fractional": [["O", 0.0922, 0.2111, 0.1556], ["Hf", 0.5713, 0.1073, 0.6706], ["Hf", 0.3742, 0.9918, 0.9602], ["O", 0.1926, 0.6207, 0.9797], ["O", 0.5159, 0.4717, 0.6441], ["O", 0.7573, 0.9517, 0.4714], ["O", 0.17, 0.4822, 0.7478], ["Hf", 0.9454, 0.6397, 0.3751], ["O", 0.3014, 0.6885, 0.7484], ["O", 0.7987, 0.3823, 0.4443], ["Hf", 0.171, 0.9, 0.4516], ["O", 0.8962, 0.524, 0.238], ["O", 0.8134, 0.672, 0.4886], ["O", 0.5348, 0.9288, 0.0543], ["N", 0.3294, 0.3122, 0.2854], ["Hf", 0.2805, 0.261, 0.101], ["O", 0.8783, 0.1667, 0.319], ["O", 0.6705, 0.6878, 0.0518], ["Hf", 0.3458, 0.1692, 0.4245], ["O", 0.5761, 0.748, 0.4174], ["O", 0.2232, 0.1044, 0.9858], ["Hf", 0.5784, 0.0893, 0.1814], ["O", 0.4659, 0.049, 0.325], ["O", 0.7024, 0.9705, 0.22], ["Hf", 0.0426, 0.0751, 0.0138], ["O", 0.2104, 0.2745, 0.4961], ["O", 0.4803, 0.2231, 0.5499], ["N", 0.0439, 0.8887, 0.9333], ["Hf", 0.6588, 0.9795, 0.9156], ["O", 0.6246, 0.2414, 0.2714], ["Hf", 0.9516, 0.8065, 0.0905], ["Hf", 0.1914, 0.779, 0.8869], ["O", 0.0467, 0.3574, 0.3474], ["O", 0.3248, 0.8144, 0.0224], ["O", 0.888, 0.7877, 0.273], ["O", 0.1527, 0.5281, 0.2338], ["O", 0.8026, 0.871, 0.9506], ["Hf", 0.6477, 0.5601, 0.764], ["O", 0.1063, 0.77, 0.1616], ["O", 0.9974, 0.9917, 0.4508], ["O", 0.3071, 0.8316, 0.3065], ["Hf", 0.8529, 0.0598, 0.596], ["Hf", 0.9079, 0.8025, 0.8115], ["O", 0.5481, 0.9343, 0.5932], ["O", 0.6476, 0.2718, 0.7989], ["Hf", 0.0501, 0.1829, 0.4142], ["Hf", 0.7112, 0.7926, 0.5702], ["O", 0.3559, 0.7559, 0.5252], ["Hf", 0.2226, 0.434, 0.3914], ["Zr", 0.356, 0.4855, 0.7555], ["O", 0.7197, 0.4717, 0.9152], ["Hf", 0.506, 0.7231, 0.9959], ["O", 0.7286, 0.0309, 0.7474], ["O", 0.4289, 0.6207, 0.1281], ["Hf", 0.2611, 0.6824, 0.1916], ["Zr", 0.1568, 0.6552, 0.6115], ["O", 0.3823, 0.3203, 0.8089], ["N", 0.4274, 0.3699, 0.0551], ["O", 0.1462, 0.8396, 0.6216], ["O", 0.9257, 0.1517, 0.904], ["Hf", 0.854, 0.9754, 0.3103], ["Hf", 0.8113, 0.2934, 0.9064], ["O", 0.5292, 0.8377, 0.8418], ["Hf", 0.7782, 0.5435, 0.0741], ["N", 0.4899, 0.0794, 0.8379], ["Hf", 0.0332, 0.3901, 0.1626], ["O", 0.2901, 0.9222, 0.8077], ["Hf", 0.5092, 0.2546, 0.9223], ["Hf", 0.0679, 0.5116, 0.8937], ["O", 0.4246, 0.1371, 0.0766], ["Hf", 0.6307, 0.3525, 0.537], ["Hf", 0.4687, 0.6013, 0.4946], ["Hf", 0.4071, 0.8414, 0.6899], ["N", 0.9662, 0.2121, 0.5813], ["O", 0.7647, 0.7003, 0.746], ["O", 0.7121, 0.1831, 0.5682], ["O", 0.6688, 0.1485, 0.0096], ["Hf", 0.9209, 0.391, 0.6062], ["O", 0.4896, 0.5809, 0.8679], ["O", 0.9558, 0.9868, 0.1496], ["Hf", 0.7802, 0.3294, 0.2698], ["O", 0.0275, 0.5259, 0.5306], ["N", 0.8627, 0.3512, 0.083], ["O", 0.0483, 0.6785, 0.779], ["O", 0.5586, 0.6949, 0.6431], ["Hf", 0.4522, 0.8838, 0.4086], ["O", 0.5489, 0.4548, 0.4091], ["O", 0.7471, 0.4471, 0.6532], ["O", 0.93, 0.6349, 0.9941], ["O", 0.3325, 0.985, 0.5256], ["O", 0.2978, 0.5217, 0.5567], ["O", 0.1949, 0.0735, 0.3628], ["O", 0.3552, 0.5696, 0.3353], ["Zr", 0.4747, 0.4516, 0.2144], ["O", 0.6612, 0.4652, 0.1939], ["O", 0.9342, 0.3967, 0.8011], ["O", 0.1428, 0.3858, 0.0105], ["O", 0.884, 0.8828, 0.6554], ["O", 0.1091, 0.7181, 0.425]]}, "structure_after_r2scan": {"lattice_angstrom": [[11.188, 0.053, -0.359], [0.053, 10.732, -0.191], [-0.359, -0.191, 10.778]], "sites_fractional": [["O", 0.0862, 0.2127, 0.1488], ["Hf", 0.5788, 0.1132, 0.6809], ["Hf", 0.3759, 0.9946, 0.9603], ["O", 0.182, 0.6385, 0.9971], ["O", 0.5163, 0.4665, 0.6276], ["O", 0.7826, 0.9565, 0.498], ["O", 0.1856, 0.4843, 0.7584], ["Hf", 0.9323, 0.6358, 0.386], ["O", 0.3038, 0.6939, 0.7498], ["O", 0.7976, 0.381, 0.4363], ["Hf", 0.1759, 0.8873, 0.4215], ["O", 0.8799, 0.5129, 0.245], ["O", 0.8112, 0.6886, 0.4924], ["O", 0.5352, 0.9241, 0.0607], ["N", 0.3282, 0.3119, 0.2822], ["Hf", 0.2725, 0.2575, 0.0975], ["O", 0.8777, 0.1646, 0.3108], ["O", 0.6626, 0.6893, 0.0551], ["Hf", 0.3398, 0.165, 0.422], ["O", 0.5779, 0.7481, 0.4166], ["O", 0.2154, 0.0938, 0.9958], ["Hf", 0.5769, 0.0832, 0.1955], ["O", 0.4511, 0.0513, 0.3165], ["O", 0.6826, 0.9598, 0.2677], ["Hf", 0.0326, 0.074, 0.0152], ["O", 0.2132, 0.2762, 0.4913], ["O", 0.4925, 0.2152, 0.5391], ["N", 0.048, 0.8836, 0.9516], ["Hf", 0.6542, 0.9679, 0.9246], ["O", 0.6282, 0.2386, 0.3016], ["Hf", 0.9691, 0.8033, 0.1038], ["Hf", 0.1915, 0.7892, 0.8836], ["O", 0.0484, 0.3566, 0.3426], ["O", 0.3263, 0.8194, 0.0192], ["O", 0.8858, 0.7808, 0.2699], ["O", 0.144, 0.531, 0.2281], ["O", 0.8048, 0.8687, 0.96], ["Hf", 0.6497, 0.5652, 0.7506], ["O", 0.1156, 0.7968, 0.209], ["O", 0.0116, 0.9805, 0.4313], ["O", 0.3182, 0.8276, 0.2978], ["Hf", 0.8654, 0.0689, 0.631], ["Hf", 0.9077, 0.8064, 0.8209], ["O", 0.5416, 0.9388, 0.5883], ["O", 0.6534, 0.2602, 0.8242], ["Hf", 0.0514, 0.178, 0.4106], ["Hf", 0.6959, 0.8023, 0.5699], ["O", 0.366, 0.759, 0.5123], ["Hf", 0.2226, 0.4338, 0.3824], ["Zr", 0.3674, 0.48, 0.7461], ["O", 0.736, 0.486, 0.9011], ["Hf", 0.4992, 0.7221, 0.993], ["O", 0.7184, 0.0009, 0.7499], ["O", 0.4265, 0.6247, 0.1249], ["Hf", 0.2568, 0.6787, 0.183], ["Zr", 0.1551, 0.6517, 0.6127], ["O", 0.4066, 0.3147, 0.7932], ["N", 0.404, 0.372, 0.045], ["O", 0.1802, 0.8378, 0.6067], ["O", 0.9228, 0.1456, 0.8806], ["Hf", 0.8536, 0.9701, 0.3182], ["Hf", 0.8217, 0.3045, 0.892], ["O", 0.5108, 0.8383, 0.8421], ["Hf", 0.7728, 0.5478, 0.0741], ["N", 0.4899, 0.0786, 0.8397], ["Hf", 0.0257, 0.3915, 0.1579], ["O", 0.2756, 0.9349, 0.8077], ["Hf", 0.5121, 0.2524, 0.9365], ["Hf", 0.0749, 0.5141, 0.8889], ["O", 0.4263, 0.1427, 0.0782], ["Hf", 0.6293, 0.3432, 0.5119], ["Hf", 0.4674, 0.6024, 0.4897], ["Hf", 0.3815, 0.8577, 0.6787], ["N", 0.9725, 0.2109, 0.576], ["O", 0.7657, 0.7118, 0.7361], ["O", 0.7233, 0.1948, 0.6016], ["O", 0.6626, 0.1315, 0.036], ["Hf", 0.9119, 0.3888, 0.599], ["O", 0.4997, 0.5744, 0.8602], ["O", 0.941, 0.9887, 0.1488], ["Hf", 0.7783, 0.3225, 0.2588], ["O", 0.0121, 0.527, 0.5421], ["N", 0.8583, 0.3451, 0.0744], ["O", 0.0513, 0.6841, 0.7786], ["O", 0.5598, 0.6947, 0.6392], ["Hf", 0.4574, 0.8882, 0.4055], ["O", 0.5573, 0.4684, 0.393], ["O", 0.7401, 0.4423, 0.646], ["O", 0.9336, 0.6263, 0.011], ["O", 0.3305, 0.9882, 0.5172], ["O", 0.2949, 0.5252, 0.5515], ["O", 0.1925, 0.0705, 0.3481], ["O", 0.3503, 0.5673, 0.3258], ["Zr", 0.4703, 0.4554, 0.2045], ["O", 0.6501, 0.4416, 0.161], ["O", 0.9407, 0.4047, 0.7948], ["O", 0.1334, 0.3866, 0.0092], ["O", 0.9426, 0.9169, 0.6968], ["O", 0.1001, 0.7033, 0.4304]]}, "run_times": ["r²SCAN and HSE06 on the channel's crystal in our DFT code (8 atoms): 26 s on 16 vCPUs (Intel Xeon).", "melt, quench and vibrations of the glass with PET-MAD, 6 runs (99 atoms): 2,649 to 2,935 s each on 4 vCPUs (AMD EPYC).", "r²SCAN relaxation of the glass in our DFT code, 6 runs (99 atoms): 264 to 1,214 s each on 16 vCPUs (AMD EPYC, Intel Xeon).", "levels of the glass in our DFT code, once with HSE06 and twice with dielectric-dependent PBE0, 6 runs (99 atoms): 706 to 851 s each on 16 vCPUs (AMD EPYC, Intel Xeon).", "melt and quench of the insulator on the channel with PET-MAD, 10 runs (216 atoms): 578 to 5,066 s each on 16 vCPUs (AMD EPYC, Intel Xeon).", "r²SCAN relaxation of the stack in our DFT code, 10 runs (216 atoms): 151 to 537 s each on 16 vCPUs (AMD EPYC, Intel Xeon)."]}